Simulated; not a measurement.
{"material": "W(110) on YOF(0001) (rhombohedral oxyfluoride structure)", "family": "metal films on oxides and halides", "design": {"metal": "W(110)", "substrate": "YOF(0001)"}, "interface": "W(110) on YOF(0001) (rhombohedral oxyfluoride structure)", "metal_structure": "bcc", "model": "A clean film on a clean face, at 0 K. It is strained to a common cell with at least six of its atoms to a layer, and never to a smaller one or a multiple of that, even where the two lattices match, so it usually meets the face at many different sites. The work of adhesion is the work to part them, or twice the metal's surface energy if that is less. The contact angle follows from it by the Young–Dupré equation.", "method": "r²SCAN+rVV10 with PAW at 450 eV, in the DFT code. The learned potential PET-MAD searched for the face's reconstruction and the film's placing, and DFT relaxed the lowest that it found, with the ceramic's lower half held and the film's outer layers rigid. There is no dipole correction. Each material's crystal and surface energy, and an insulator's band edges, were calculated once beforehand, and aren't among this design's timed runs.", "check_against_measurements": {"summary": "The work of adhesion was compared with published wetting, mostly read at second hand (Harding 1970, Ogino 1973, Li 1992, Gladkikh 2015, and others). Nearly all is of liquid drops, whose works were divided by 0.78, the median ratio of the liquids' measured tensions to the calculated surface energies. On 46 pairs, changes were 0.73 J/m² off, against 0.84 for predicting none, but changes of substrate alone were no better than predicting none, and Fe, Co and Ni on silica came out about 1 J/m² too low. So the least change is supported only for a change of metal. A single contact angle, fitted to all pairs, does better, at 0.60. Pairs that reacted in the laboratory were left out, though some are allowed here, such as Ti on MgO. The angle was not scored, and the height and the barrier are unchecked. Three pairs that were found later, on Y₂O₃ and BaTiO₃, were missed by 0.4 to 0.6 J/m², and leave those figures nearly as they are. Only 16 of the listed crystals were compared, so the rest are unchecked, as are films of Sb, Bi and compounds.", "properties": {"work of adhesion": {"bar": "missed, with an error in a change of 0.73 J/m² where at most 0.45 was allowed, and 73% of signs right where 80% were needed", "least_change_taken_as_resolved": "0.8 J/m²"}}, "failed": {"a work of adhesion's change between two substrates": "an error in a change of 0.68 J/m², against a bar of 0.45 and 0.60 for predicting no change"}}, "work_of_adhesion_J_per_m2": 0.61, "work_to_part_J_per_m2": 0.61, "work_to_part_before_sides_relax_J_per_m2": 0.85, "work_to_part_by_PET_MAD_J_per_m2": 0.27, "given_back_as_sides_relax_J_per_m2": {"film": 0.11, "ceramic": 0.13}, "contact_angle_degrees": 148, "metal_surface_energy_J_per_m2": 3.91, "ceramic_surface_energy_mean_of_both_faces_J_per_m2": 0.68, "first_layer_above_highest_ceramic_atom_angstrom": 2.25, "first_layer_to_nearest_ceramic_atom": {"W–F": {"least_angstrom": 2.24, "mean_angstrom": 2.82, "film_atoms": 12, "film_atoms_near_the_least": 5, "near_means_within_angstrom": 0.35}, "W–Y": {"least_angstrom": 3.62, "mean_angstrom": 3.76, "film_atoms": 12, "film_atoms_near_the_least": 12, "near_means_within_angstrom": 0.35}, "W–O": {"least_angstrom": 4.17, "mean_angstrom": 4.27, "film_atoms": 12, "film_atoms_near_the_least": 12, "near_means_within_angstrom": 0.35}}, "in_the_top_angstrom_of_a_cell_of_the_bare_face": "1 F", "area_angstrom2": 86.9, "film_principal_strains": [0.0372, -0.012], "angle_as_laid_between_film_shortest_in_plane_bond_and_face_shortest_repeat_degrees": 23.4, "k_mesh": [4, 2, 1], "electron_barrier_with_HSE06_edges_eV": 2.77, "ceramic_HSE06_gap_on_its_mesh_eV": 6.66, "barrier_range_over_the_middle_atoms_eV": 0.2, "barrier_definition": "The bulk's HSE06 conduction edge, lined up on the electrostatic potential at the slab's middle atoms, less the slab's r²SCAN+rVV10 Fermi level. The range is the span of those atoms' line-ups. That span is between single sites of a thin, relaxed slab, and isn't the mean's error. In 173 test designs the innermost atoms alone moved the mean by at most about 0.25 eV.", "bulk_HSE06_and_r2SCAN_edges_seconds_on_16_CPUs": 13, "crystals": ["YOF is indexed in R-3m, with a = 3.786 Å, c = 18.834 Å, as DFT relaxed it. It started from the Crystallography Open Database's entry 2106385, which PET-MAD relaxed first."], "structure_relaxed_by_PET_MAD": {"cell_angstrom": [[5.679, 3.279, 0.0], [-3.786, 13.115, 0.0], [0.0, 0.0, 31.287]], "elements": ["F", "F", "F", "F", "F", "F", "F", "Y", "Y", "Y", "Y", "Y", "Y", "Y", "O", "O", "O", "O", "O", "O", "O", "O", "O", "O", "O", "O", "O", "O", "Y", "Y", "Y", "Y", "Y", "Y", "Y", "F", "F", "F", "F", "F", "F", "F", "F", "F", "F", "F", "F", "F", "F", "Y", "Y", "Y", "Y", "Y", "Y", "Y", "O", "O", "O", "O", "O", "O", "O", "O", "O", "O", "O", "O", "O", "O", "Y", "Y", "Y", "Y", "Y", "Y", "Y", "F", "F", "F", "F", "F", "F", "F", "W", "W", "W", "W", "W", "W", "W", "W", "W", "W", "W", "W", "W", "W", "W", "W", "W", "W", "W", "W", "W", "W", "W", "W", "W", "W", "W", "W", "W", "W", "W", "W", "W", "W", "W", "W", "W", "W", "W", "W", "W", "W", "W", "W", "W", "W", "W", "W"], "positions_angstrom": [[-1.894, 9.835, 5.5], [-0.001, 13.114, 5.5], [-0.001, 6.556, 5.5], [1.892, 9.835, 5.5], [1.892, 16.393, 5.5], [1.892, 3.278, 5.5], [3.785, 6.556, 5.5], [-0.0, 10.928, 6.562], [1.892, 14.207, 6.562], [1.892, 7.649, 6.562], [-1.894, 7.649, 6.562], [-1.894, 14.207, 6.562], [3.786, 4.37, 6.562], [-0.0, 4.37, 6.562], [1.892, 12.021, 7.126], [-1.894, 12.021, 7.126], [3.785, 8.742, 7.126], [-0.001, 8.742, 7.126], [-0.001, 15.3, 7.126], [-0.001, 2.185, 7.126], [1.892, 5.464, 7.126], [-0.0, 10.928, 8.813], [1.893, 14.207, 8.813], [1.893, 7.65, 8.813], [-1.893, 7.65, 8.813], [-1.893, 14.207, 8.813], [3.786, 4.371, 8.813], [-0.0, 4.371, 8.813], [1.893, 12.021, 9.375], [-1.893, 12.021, 9.375], [3.786, 8.743, 9.375], [-0.0, 8.743, 9.375], [-0.0, 15.3, 9.375], [-0.0, 2.185, 9.375], [1.893, 5.464, 9.375], [-1.893, 9.836, 10.426], [0.0, 13.115, 10.426], [0.0, 6.558, 10.426], [1.893, 9.836, 10.426], [0.0, 0.0, 10.426], [1.893, 3.279, 10.426], [3.786, 6.558, 10.426], [1.889, 12.022, 11.836], [-1.882, 12.043, 11.836], [3.785, 8.73, 11.844], [0.022, 8.745, 11.836], [3.772, 2.194, 11.844], [-0.008, 2.184, 11.847], [1.885, 5.461, 11.847], [-1.887, 9.842, 12.821], [0.006, 13.129, 12.846], [-0.001, 6.551, 12.843], [1.906, 9.838, 12.847], [1.885, 16.401, 12.842], [1.878, 3.281, 12.87], [3.777, 6.547, 12.87], [0.006, 10.934, 13.441], [1.905, 14.221, 13.402], [1.898, 7.642, 13.463], [-1.878, 7.657, 13.403], [-1.898, 14.22, 13.464], [3.762, 4.368, 13.455], [-0.018, 4.356, 13.456], [-1.921, 9.821, 15.106], [0.048, 13.156, 15.146], [-0.032, 6.54, 15.13], [1.951, 9.856, 15.146], [1.86, 16.378, 15.127], [1.862, 3.31, 15.228], [3.795, 6.516, 15.229], [0.003, 10.933, 15.67], [1.929, 14.215, 15.65], [1.872, 7.678, 15.704], [-1.872, 7.683, 15.652], [-1.88, 14.178, 15.703], [3.803, 4.342, 15.707], [-0.019, 4.404, 15.708], [1.866, 12.0, 16.827], [-1.846, 11.999, 16.592], [3.803, 8.625, 16.889], [-0.0, 8.804, 16.602], [-0.089, 15.368, 16.884], [0.1, 1.846, 16.975], [1.644, 5.716, 16.974], [6.81, 9.739, 19.093], [6.481, 7.004, 19.257], [6.173, 4.286, 19.096], [4.862, 16.262, 19.222], [4.582, 13.559, 19.2], [4.309, 10.852, 19.264], [3.978, 8.105, 19.042], [9.321, 8.646, 19.258], [9.024, 5.928, 19.041], [2.104, 14.676, 19.263], [7.458, 15.22, 18.985], [7.065, 12.447, 19.224], [8.222, 10.566, 21.321], [7.906, 7.825, 21.33], [7.595, 5.094, 21.319], [6.322, 17.111, 21.308], [6.02, 14.39, 21.328], [5.707, 11.644, 21.346], [5.38, 8.917, 21.326], [5.064, 6.193, 21.332], [4.746, 3.459, 21.326], [3.486, 15.494, 21.348], [3.168, 12.742, 21.339], [2.848, 10.014, 21.309], [6.796, 9.741, 23.552], [6.481, 7.009, 23.552], [6.165, 4.277, 23.552], [4.903, 16.299, 23.552], [4.588, 13.566, 23.552], [4.272, 10.834, 23.552], [3.957, 8.102, 23.552], [9.32, 8.648, 23.552], [9.005, 5.916, 23.552], [2.064, 14.659, 23.552], [7.427, 15.206, 23.552], [7.112, 12.474, 23.552], [8.216, 10.561, 25.788], [7.901, 7.829, 25.788], [7.585, 5.096, 25.788], [6.323, 17.118, 25.788], [6.008, 14.386, 25.788], [5.692, 11.654, 25.788], [5.377, 8.922, 25.788], [5.061, 6.189, 25.788], [4.746, 3.457, 25.788], [3.484, 15.479, 25.788], [3.168, 12.747, 25.788], [2.853, 10.014, 25.788]]}, "structure_relaxed_by_DFT": {"cell_angstrom": [[5.679, 3.279, 0.0], [-3.786, 13.115, 0.0], [0.0, 0.0, 31.287]], "elements": ["F", "F", "F", "F", "F", "F", "F", "Y", "Y", "Y", "Y", "Y", "Y", "Y", "O", "O", "O", "O", "O", "O", "O", "O", "O", "O", "O", "O", "O", "O", "Y", "Y", "Y", "Y", "Y", "Y", "Y", "F", "F", "F", "F", "F", "F", "F", "F", "F", "F", "F", "F", "F", "F", "Y", "Y", "Y", "Y", "Y", "Y", "Y", "O", "O", "O", "O", "O", "O", "O", "O", "O", "O", "O", "O", "O", "O", "Y", "Y", "Y", "Y", "Y", "Y", "Y", "F", "F", "F", "F", "F", "F", "F", "W", "W", "W", "W", "W", "W", "W", "W", "W", "W", "W", "W", "W", "W", "W", "W", "W", "W", "W", "W", "W", "W", "W", "W", "W", "W", "W", "W", "W", "W", "W", "W", "W", "W", "W", "W", "W", "W", "W", "W", "W", "W", "W", "W", "W", "W", "W", "W"], "positions_angstrom": [[-1.894, 9.835, 5.5], [-0.001, 13.114, 5.5], [-0.001, 6.556, 5.5], [1.892, 9.835, 5.5], [1.892, 16.393, 5.5], [1.892, 3.278, 5.5], [3.785, 6.556, 5.5], [-0.0, 10.928, 6.562], [1.892, 14.207, 6.562], [1.892, 7.649, 6.562], [-1.894, 7.649, 6.562], [-1.894, 14.207, 6.562], [3.786, 4.37, 6.562], [-0.0, 4.37, 6.562], [1.892, 12.021, 7.126], [-1.894, 12.021, 7.126], [3.785, 8.742, 7.126], [-0.001, 8.742, 7.126], [-0.001, 15.3, 7.126], [-0.001, 2.185, 7.126], [1.892, 5.464, 7.126], [-0.0, 10.928, 8.813], [1.893, 14.207, 8.813], [1.893, 7.65, 8.813], [-1.893, 7.65, 8.813], [-1.893, 14.207, 8.813], [3.786, 4.371, 8.813], [-0.0, 4.371, 8.813], [1.893, 12.021, 9.375], [-1.893, 12.021, 9.375], [3.786, 8.743, 9.375], [-0.0, 8.743, 9.375], [-0.0, 15.3, 9.375], [-0.0, 2.185, 9.375], [1.893, 5.464, 9.375], [-1.893, 9.836, 10.426], [0.0, 13.115, 10.426], [0.0, 6.558, 10.426], [1.893, 9.836, 10.426], [0.0, 0.0, 10.426], [1.893, 3.279, 10.426], [3.786, 6.558, 10.426], [1.885, 12.017, 11.791], [-1.882, 12.037, 11.792], [3.778, 8.728, 11.795], [0.018, 8.744, 11.792], [3.769, 2.186, 11.795], [-0.013, 2.177, 11.8], [1.879, 5.457, 11.8], [-1.895, 9.834, 12.819], [0.008, 13.127, 12.831], [-0.013, 6.545, 12.828], [1.908, 9.836, 12.831], [1.877, 16.388, 12.827], [1.867, 3.281, 12.853], [3.775, 6.532, 12.853], [0.002, 10.93, 13.406], [1.905, 14.215, 13.367], [1.894, 7.637, 13.418], [-1.881, 7.656, 13.368], [-1.903, 14.215, 13.418], [3.754, 4.355, 13.409], [-0.03, 4.35, 13.41], [-1.94, 9.807, 15.072], [0.051, 13.16, 15.085], [-0.047, 6.52, 15.071], [1.957, 9.855, 15.085], [1.838, 16.371, 15.07], [1.843, 3.316, 15.16], [3.79, 6.494, 15.159], [0.004, 10.93, 15.631], [1.917, 14.21, 15.655], [1.871, 7.669, 15.655], [-1.88, 7.668, 15.655], [-1.886, 14.179, 15.654], [3.79, 4.328, 15.689], [-0.036, 4.392, 15.689], [1.838, 11.987, 16.766], [-1.841, 12.022, 16.467], [3.785, 8.592, 16.795], [0.025, 8.789, 16.475], [-0.127, 15.372, 16.794], [0.103, 1.828, 16.89], [1.625, 5.735, 16.896], [6.811, 9.734, 19.07], [6.497, 7.015, 19.229], [6.169, 4.293, 19.073], [4.874, 16.283, 19.201], [4.589, 13.568, 19.186], [4.329, 10.862, 19.236], [3.979, 8.117, 19.044], [9.334, 8.659, 19.229], [9.03, 5.928, 19.041], [2.117, 14.696, 19.236], [7.464, 15.225, 19.009], [7.084, 12.454, 19.202], [8.231, 10.57, 21.304], [7.917, 7.832, 21.304], [7.601, 5.104, 21.303], [6.332, 17.119, 21.29], [6.028, 14.397, 21.312], [5.719, 11.651, 21.312], [5.386, 8.924, 21.307], [5.073, 6.201, 21.305], [4.754, 3.464, 21.307], [3.495, 15.503, 21.312], [3.171, 12.749, 21.322], [2.858, 10.022, 21.291], [6.808, 9.748, 23.528], [6.493, 7.015, 23.528], [6.177, 4.283, 23.528], [4.915, 16.305, 23.528], [4.6, 13.573, 23.528], [4.284, 10.84, 23.528], [3.969, 8.108, 23.528], [9.332, 8.655, 23.528], [9.017, 5.922, 23.528], [2.076, 14.666, 23.528], [7.439, 15.212, 23.528], [7.124, 12.48, 23.528], [8.228, 10.567, 25.763], [7.913, 7.835, 25.763], [7.597, 5.103, 25.763], [6.335, 17.125, 25.763], [6.02, 14.393, 25.763], [5.704, 11.66, 25.763], [5.389, 8.928, 25.763], [5.073, 6.196, 25.763], [4.758, 3.463, 25.763], [3.496, 15.486, 25.763], [3.18, 12.753, 25.763], [2.865, 10.021, 25.763]]}, "run_times": ["search of a film's placings with PET-MAD (132 atoms): 123 s on 16 vCPUs (AMD EPYC).", "r²SCAN+rVV10 relaxation of a slab, 5 runs (48 to 132 atoms): 48 to 306 s each on 16 vCPUs (AMD EPYC, Intel Xeon).", "r²SCAN+rVV10 levels of a slab (132 atoms): 85 s on 16 vCPUs (Intel Xeon)."]}